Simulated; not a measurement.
{"formula": "Ca3CuON2", "space_group": "P4/mmm", "property": "magnetic moments under pressure", "method": {"name": "r²SCAN, from cells of slightly less and more volume with the shape and atoms relaxed, at 0 K", "program": "dft", "known_error": "In our tests of r²SCAN on three strongly magnetic metals, the net moment's fall with pressure was within 12% of the measured one in two of them, but three times too small in YFe₂, and in 29 crystals whose d ln m/d ln V was 1 or more, another meta-GGA found no magnetic order in half, and typically differed by a factor of two in the rest."}, "notes": ["The remaining notes are on the crystal's structure and ground state.", "r²SCAN can give a metal moments that are too large, or that the real one lacks, and can choose the wrong order."], "structure": {"cell": {"a": 3.492, "c": 8.535}, "sites": [["Ca", "1a", 0, 0, 0], ["Ca", "2h", 0.5, 0.5, 0.2735], ["Cu", "1b", 0, 0, 0.5], ["O", "1c", 0.5, 0.5, 0], ["N", "2g", 0, 0, 0.2898]], "relaxed_in": "r²SCAN", "starting_structure": "a calculated one, made by putting other elements into a structure from the Materials Project or the Crystallography Open Database and relaxing it with the learned potential PET-OMat"}, "values": {"log_moment_slope_with_log_volume": 0.05, "hydrostatic_bulk_modulus_GPa": 98.4}, "ground_state": {"method": "r²SCAN", "program": "dft", "energy_above_hull_meV_per_atom": 28, "magnetic_order": "antiferromagnetic"}, "notes_on_the_results": {"notes": ["With 2% less and more volume (steps of 0.02 in ln V), and the shape and atoms relaxed, in the same magnetic order, the pressure changes by +2.05 and −1.88 GPa, which is a bulk modulus of 98.4 GPa. Each 1% of volume changes a by 0.38% and c by 0.24%.", "The integral of the spin density's size, which is 0.14 μB per atom, changes by −0.09% when squeezed and by +0.12% when stretched, so d ln m/d ln V is 0.05."]}, "run_times": {"this_property": ["r²SCAN relaxation in a fixed cell, 5 runs (14 atoms, 392 k-points, spin-polarised): from 20 s (1 step) to 48 s (4 steps) on 16 vCPUs, summing to 2.4 min."]}}